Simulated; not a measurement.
{"formula": "C10H6Te2", "space_group": "P-1", "property": "relaxed structure and formation energy", "method": {"name": "r²SCAN+rVV10", "program": "dft", "known_error": "On molecular and organic crystals with hydrogen in our tests, none with a Hubbard U, it put 14 formation energies 0.1 eV per atom below their measured enthalpies, and made volumes 5% too small, on average. Its competing phases and elements may have used any of our builds. Put on one zero, their energies agreed within 0.13 meV per atom in nine of ten, but about one magnetic run in fifty ended in another state."}, "notes": ["The values with spin–orbit coupling rest on a further run, with no atom moved. All the others leave it out.", "The hull is built from a list of measured and predicted phases of these elements, in the same method. Most of those were relaxed by a learned potential and then loosely by DFT, which in a few left the potential's cell as it was.", "The formation energy leaves out zero-point energy, which matters with so much hydrogen.", "The cohesive energy is relative to free atoms, and not to free molecules.", "An organic compound can lie far above the hull and still keep, since its bonds change only over high barriers.", "The groups are judged by their atoms' distances, and leave out bonds to metals.", "A label such as C1 counts that element's sites, in the structure's order.", "Our list of phases has no other structure of this formula, so none was compared.", "In a crystal of molecules, the gap in r²SCAN+rVV10 was typically 35 to 45% narrower than by G₀W₀ in our tests."], "values": {"formation_energy_eV_per_atom": 0.193, "energy_above_hull_meV_per_atom": 300, "cohesive_energy_eV_per_atom": 5.15, "band_gap_eV": 2.07, "gap_is_direct": false, "least_direct_gap_eV": 2.17, "density_g_per_cm3": 2.82, "volume_Å3_per_atom": 12.5, "magnetic_order": "none", "formation_energy_with_spin_orbit_eV_per_atom": 0.195, "band_gap_with_spin_orbit_eV": 2.07, "least_direct_gap_with_spin_orbit_eV": 2.17, "covalent_groups_of_non_metals_per_formula_unit": {"C10H6Te2": 1}, "dimensions_of_bonding": 0, "is_polar": false, "nearest_neighbours_Å": {"C–H": 1.08, "C–C": 1.35, "C–Te": 2.08}, "neighbours": {"C1 and C10": "2 C at 1.38 to 1.42 Å (122° apart) and 1 Te at 2.09 Å", "C2 and C8": "3 C at 1.40 to 1.44 Å", "C3 and C9": "1 H at 1.08 Å, 1 C at 1.35 Å and 1 Te at 2.08 Å (C–C–Te 113°)", "C4, C5, C6 and C7": "1 H at 1.08 to 1.09 Å and 2 C at 1.35 to 1.44 Å (C–C–C 118 to 119°)", "H1, H2, H3, H4, H5 and H6": "1 C at 1.08 to 1.09 Å", "Te1 and Te2": "2 C at 2.08 to 2.09 Å (81 to 82° apart)"}, "lowest_mixture_of_other_formulas": [{"formula": "C", "share_of_atoms": 0.472}, {"formula": "CH4", "space_group": "I-43m", "share_of_atoms": 0.417, "formation_energy_eV_per_atom": -0.258, "structure_is_from": "the Materials Project"}, {"formula": "Te", "share_of_atoms": 0.111}], "energy_above_that_mixture_meV_per_atom": 300}, "measured": ["Measured at 298 K: a = 5.822 Å, b = 8.122 Å, c = 10.292 Å, α = 95.85°, β = 102.59° and γ = 91.30° (Journal of Organic Chemistry, 2005; COD 4020753). The relaxed volume is 4.7% smaller. In the measured cell, the relaxed fractional coordinates put every atom but H within 0.10 Å of its measured place, and every H within 0.22 Å. A measured place of H is often rough, above all where it was found with X-rays, which hardly see H and put it too near the atom that it is bonded to.", "Measured: volume 13.11 Å³/atom (298 K, diffraction)."], "structure": {"cell": {"a": 5.721, "b": 7.903, "c": 10.282, "alpha": 96.49, "beta": 102.89, "gamma": 90.95}, "sites": [["C", "2i", 0.0976, 0.0756, 0.1292], ["C", "2i", 0.1277, 0.0159, 0.8994], ["C", "2i", 0.1292, 0.9467, 0.6668], ["C", "2i", 0.2234, 0.0923, 0.0308], ["C", "2i", 0.2418, 0.0248, 0.789], ["C", "2i", 0.2676, 0.6547, 0.1979], ["C", "2i", 0.2739, 0.5694, 0.9557], ["C", "2i", 0.3766, 0.5777, 0.0937], ["C", "2i", 0.3876, 0.6557, 0.327], ["C", "2i", 0.3958, 0.4932, 0.8641], ["H", "2i", 0.0935, 0.7103, 0.1722], ["H", "2i", 0.1004, 0.6233, 0.9232], ["H", "2i", 0.1964, 0.9438, 0.5763], ["H", "2i", 0.3241, 0.7085, 0.4139], ["H", "2i", 0.3942, 0.1636, 0.0528], ["H", "2i", 0.4141, 0.0929, 0.8043], ["Te", "2i", 0.1972, 0.1713, 0.3324], ["Te", "2i", 0.2874, 0.4632, 0.6545]], "relaxed_in": "r²SCAN+rVV10", "before_relaxation": {"source": "a measured one from the Crystallography Open Database", "space_group": "P-1", "cell": {"a": 5.822, "b": 8.122, "c": 10.292, "alpha": 95.85, "beta": 102.59, "gamma": 91.3}, "sites": [["C", "2i", 0.0915, 0.0765, 0.1276], ["C", "2i", 0.1258, 0.0145, 0.8994], ["C", "2i", 0.137, 0.9423, 0.6693], ["C", "2i", 0.2163, 0.0937, 0.0287], ["C", "2i", 0.2393, 0.0214, 0.7866], ["C", "2i", 0.2743, 0.6553, 0.1972], ["C", "2i", 0.2836, 0.5712, 0.9554], ["C", "2i", 0.3801, 0.5771, 0.0922], ["C", "2i", 0.391, 0.6558, 0.3245], ["C", "2i", 0.3998, 0.4933, 0.8646], ["H", "2i", 0.1253, 0.7062, 0.1754], ["H", "2i", 0.1375, 0.6223, 0.9245], ["H", "2i", 0.2003, 0.9395, 0.591], ["H", "2i", 0.3353, 0.7068, 0.3993], ["H", "2i", 0.3614, 0.1592, 0.0493], ["H", "2i", 0.3852, 0.0838, 0.798], ["Te", "2i", 0.1838, 0.1761, 0.3278], ["Te", "2i", 0.2963, 0.464, 0.6557]]}}, "notes_on_the_results": {"notes": ["DFT reaches this structure both by itself and after a learned potential has taken the relaxation's first steps. No distortion of lower symmetry was looked for, except any that an order of spins or orbitals brings, so the crystal may be unstable against one.", "The strongest bonds, judged by their lengths, form separate C₁₀H₆Te₂ groups, and the shortest contact between those is H–H at 2.58 Å. Between atoms other than H it is C–C at 3.41 Å.", "The formation energy is relative to graphite, H₂ molecules and trigonal Te.", "No moments survive from a start with parallel spins.", "The band gap is indirect, from a point near k = (−0.38, 0.02, 0.08) to the zone-boundary point k = (0, 0, 0.5). The least direct gap lies at Γ. Here k is in the reciprocal axes of the conventional cell."]}, "run_times": {"relaxation_and_ground_state": ["The learned potential PET-MAD, first guess at the structure, which DFT may not use (36 atoms): 18 s on 4 vCPUs (Intel Xeon).", "r²SCAN+rVV10 single point, 3 runs (36 atoms): from 6 s (16 k-points) to 14 s (24 k-points, spin-polarised) on 16 vCPUs (AMD EPYC), summing to 32 s.", "r²SCAN+rVV10 relaxation, 5 runs (36 atoms): from 9 s (24 k-points, 2 steps) to 53 s (90 k-points, 2 steps) on 16 vCPUs, summing to 1.9 min.", "r²SCAN+rVV10 single point with band energies, 3 runs (36 atoms, 24 k-points): from 10 s (bands at 29 k-points) to 22 s (bands at 118 k-points) on 16 vCPUs (AMD EPYC), summing to 42 s.", "r²SCAN+rVV10+SOC single point with band energies (36 atoms, 16 k-points, bands at 14 k-points): 20 s on 16 vCPUs (AMD EPYC).", "Together these used 57 vCPU-minutes."]}}